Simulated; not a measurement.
{"formula": "Ba2InSbAs", "space_group": "P2_1/m", "property": "optical response and colour of a metal", "method": {"name": "r²SCAN+rVV10", "program": "dft", "known_error": "In our tests on 21 metals, its reflectance near 633 nm missed the measured one by 4 percentage points in the median, but by 19 to 28 in copper, TiN and AuAl₂, and in an earlier test by 38 in VN."}, "notes": ["The spectrum is that of independent particles, without local fields or spin–orbit coupling. The free electrons' damping isn't calculated, but taken as 0.1 eV. The transitions between bands are smeared by 0.1 eV, and their lifetimes, which would smooth peaks and dips, are left out.", "A reflectance is a flat surface's at normal incidence, and the colour is that of its mirror reflection in daylight. They and ε are means over polarisations. The film is free-standing and has that mean ε, and the sunlight is AM1.5G. The sphere is far smaller than the wavelength, and a value for a range is a mean over photon energy.", "The lowest plasmon is taken as the first energy at which ε₁ rises through zero with an ε₂ under 2, or under 5 if that zero is sharp. The strongest peak of energy loss can lie far higher. Over 8 eV ε₁ often grazes zero, so the plasmon can be many eV wide, and another zero could have counted. Its energy hasn't been tested against measurement."], "values": {"unscreened_plasma_energy_of_free_electrons_eV": 1.53, "least_unscreened_plasma_energy_over_polarisations_eV": 1.07, "polarisation_of_plasmon_and_onset": "in the direction in which the crystal conducts best", "lowest_plasmon_eV": 10.28, "interband_onset_eV": null, "reflectance_percent": {"450 nm": 37, "550 nm": 35, "633 nm": 37, "650 nm": 37}, "permittivity_at_633_nm": {"ε1": 10, "ε2": 10}, "interband_ε2": {"0.5 eV": 4.2, "0.75 eV": 6.7, "1 eV": 4.5, "1.25 eV": 5.3, "1.5 eV": 6.6, "2 eV": 11, "3 eV": 11, "5 eV": 6.9}, "colour_CIELAB": {"L*": 66, "a*": 2, "b*": -1, "C*": 2}, "sunlight_absorbed_by_an_opaque_piece_percent": 66, "daylight_through_a_10_nm_film_percent": 41, "width_of_hyperbolic_range_eV": 0.03, "absorption_of_a_small_sphere_in_water_um2_per_um3": {"400 to 700 nm": 11, "700 to 1350 nm": 3.8}, "mean_interband_ε2_from_800_to_2500_nm": 5.4}, "structure": {"cell": {"a": 8.29, "b": 4.619, "c": 10.133, "beta": 110.36}, "sites": [["Ba", "2e", 0.1478, 0.25, 0.3883], ["Ba", "2e", 0.2499, 0.25, 0.9811], ["In", "2e", 0.5146, 0.25, 0.676], ["Sb", "2e", 0.6861, 0.25, 0.2816], ["As", "2e", 0.839, 0.25, 0.8291]], "relaxed_in": "r²SCAN+rVV10", "starting_structure": "a calculated one from the Alexandria database"}, "ground_state": {"method": "r²SCAN+rVV10", "program": "dft", "energy_above_hull_meV_per_atom": 93, "magnetic_order": "none"}, "notes_on_the_results": {"notes": ["The free electrons' plasma energy is 1.53 eV (1.8 at 30° from a, 1.7 along b and 1.1 at 10° from c). The plasmon is given for light polarised in the direction in which the crystal conducts best. That polarisation's ε₁ first rises through zero at 0.52 eV, but with an ε₂ of 8.3 that is too damped to count as a plasmon. The lowest zero that is sharp, or has little loss, is the plasmon at 10.28 eV.", "Up to 8 eV, the mean ε₂ of the transitions between bands has local peaks of 6.7 at 0.8 eV, 10 at 2.0 eV and 11 at 3.1 eV. For light polarised in the direction in which the crystal conducts best, the ε₂ of the transitions between bands is already over 1 at 0.3 eV, the lowest energy that is looked at, so no onset is given. A clear window, in which it stays under 1 just above the plasmon, is looked for only where the plasmon lies under 5 eV.", "At 633 nm, by axis, ε is 6.0 + 7.0i at 13° from c, 12 + 6.8i at 33° from a and 13 + 17i along b. Depending on the polarisation, the reflectance runs from 30 to 46%, a contrast of 16 points.", "The absorption of a small sphere of it in water has no strong, clear peak between 0.5 and 5 eV, but rises to 68 μm² per μm³ by 5 eV. The sphere's plasmon needs ε₁ near −3.5 and a small ε₂.", "From 3.96 eV to 5.60 eV, ε₁ is negative for one polarisation and positive for another, and that is the widest of several such stretches. But to count as hyperbolic it has to be larger in size than ε₂ in both, and no such range is 0.05 eV wide. Within that stretch it comes nearest at 4.45 eV, where ε is −3.2 + 10i at 5° from a and 2.8 + 8.8i nearly perpendicular to the ab plane."]}, "run_times": {"this_property": ["r²SCAN+rVV10 single point with independent-particle optics (10 atoms, 168 k-points, 84-point k-mesh for the optics, 180 bands, k·p interpolation between the k-points): 43 s on 16 vCPUs (AMD EPYC)."]}}